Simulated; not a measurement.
{"capacitor": "A film of wurtzite Al₀.₆₇Sc₀.₃₃N (0001), 10 cation planes thick, at the polar bulk's lattice, between Ti-ended TiN(111) electrodes", "model": "It's a periodic stack at 0 K, which starts as one domain with abrupt, coherent interfaces, though the search may move their outermost anions. One slab of the electrode joins the film's top to the next image's bottom, which shorts the capacitor. The cell's area is 27.6 Å², each plane has 3 of the film's cations, and the electrodes are strained onto it. The alloy is one ordered arrangement, with the same composition in every layer, and its rarer cations in zigzag chains of neighbours across the film, so its gap can differ from a random alloy's. Unless a change is named, the film starts stoichiometric, in whole bilayers. Polarisation is counted from the flat, layered form's, so it points to the metal-polar face.", "method": "Plane-wave PAW DFT in VASP 6.6.1 at 520 eV, with 6 irreducible k-points, Gaussian smearing of 0.15 eV and no spin. For each face the learned potential PET-MAD proposed structures, from a basin-hopping search of the registry and the outermost atoms' places, at one orientation of the electrode. Where it found several low ones, they were ranked by three DFT steps each, in a film of 6 cation planes whose middle was held as in the bulk. The whole stack's atoms and its third cell vector were then relaxed in r²SCAN+rVV10, with PET-MAD proposing the steps. Every other method is a single point on that structure. A barrier is the distance from the Fermi level to the film's band edge, extrapolated to its outermost cations along the straight line of the electrostatic potential at its middle's atoms, whose slope is the field. In a polar (001) fluorite that line is fitted with a tail from each face, which falls to 31% a plane, so its field is the one that the middle would have without the faces' distortions. r²SCAN+rVV10's edges are those of a crystal that repeats the film's middle, on a Γ-centred mesh and without spin–orbit coupling. Each other method's edges are those, moved by its difference from r²SCAN+rVV10 in the bulk. r²SCAN+rVV10, PBEsol, LDA and RPBE, whose gaps are too small, are each self-consistent in the whole stack, as is TASK, whose gap is wider. The values with HSE06's edges keep r²SCAN+rVV10's potential and Fermi level in the stack. The polarisation is the Berry phase of the crystal that repeats the middle, and the displacement field adds the electrons' response to the film's field, by PBEsol's optical permittivity. A layer's offset is null where it lacks a fifth or more of the bulk's anions. A contact is a pair within 1.2 times the sum of its covalent radii, and isn't a bond where anions lie between two metals.", "known_errors": "These ideal interfaces miss our marks against measured ones, which are rough, oxidised and full of defects. Our 52 barriers with HSE06's edges are a mean of 0.6 eV (28%) off, counting three that we couldn't calculate as wholly wrong, and their changes between electrodes 0.47 eV (94%), with 71% of signs right. In GaN the Fermi level always came out too near the valence band, by up to 1.2 eV. In our own tests, HSE06 in the whole stack differed from its edges alone by a mean of 0.15 eV, and by up to 0.7 (25%). An electrode twice as thick moved two stacks' barriers by up to 0.07 eV (3%), and Quantum ESPRESSO matched VASP's PBEsol barriers to a mean of 0.01 eV (under 1%). The barriers' changes on switching also miss our mark. Eight are a mean of 0.7 eV (130%) from measured ones, which is worse than guessing no change. SrRuO₃'s screening length on BaTiO₃ is 2.1 and 3.4 times two measured ones. An electrode twice as thick moved two stacks' changes by 0.05 eV (14 and 10%). Faces of nearly the same energy can have very different barriers, and the search can miss a lower one. Between HfO₂, Hf₀.₅Zr₀.₅O₂ and ZrO₂ on one electrode, beyond the usual shift between those films, 30% of the barriers differed by over 0.25 eV (14% of their mean), and the worst by 2.5 eV, which can reverse the change on switching. So such a difference may come from the face that was found, and not from the film or electrode.", "numerical_checks": "The relaxation took 5 DFT points, and left a largest force of 0.017 eV/Å. A single point with spin ended with no moment over 0.05 µB. A finer k-mesh moves PBEsol's barriers by up to 0.015 eV (0.5% of its gap), and the voltage across the film from 0.974 to 0.994 V (by 2%).", "doubts": ["The electrode is strained by up to 5.6%."], "the_film's_bulk": {"lattice": "stress-free", "atoms_in_its_cell": 12, "that_cell's_r²SCAN+rVV10_edges_A": [5.636, 5.657, 4.96], "angles_deg": [90.0, 90.0, 119.9], "gaps_eV": {"r²SCAN+rVV10": 3.28, "PBEsol": 2.8, "LDA": 2.75, "RPBE": 2.94, "TASK": 3.93, "HSE06": 4.2}, "the_polar_phase's_r²SCAN+rVV10_polarisation_across_the_film_uC_per_cm2": 106.3, "its_PBEsol_optical_permittivity": 5.7}, "the_electrodes": {"crystal": "rock-salt TiN", "face": "Ti-ended TiN(111)", "r²SCAN+rVV10_bulk_a_b_c_A": [4.222, 4.222, 4.222], "principal_strains_to_fit_the_film_percent": [-5.1, -5.6], "atomic_planes": 7, "atoms_in_its_first_plane": {"Ti": 4}}, "on_switching": {"about": "The downward state is the upward one inverted. Each polarity has its own lowest interfaces, so these include any change in their bonding or registry, which a real electrode may not follow. The effective screening length is ε₀ times the barrier's change over the displacement field's, and is negative where that bonding outweighs the imperfect screening.", "either_electrode": {"electron_barrier_with_the_polarisation_pointing_away_less_towards_it_eV": {"r²SCAN+rVV10": -1.09, "PBEsol": -0.97, "LDA": -0.95, "RPBE": -1.01, "TASK": -1.18, "the_methods_agree_in_sign": "yes", "PBEsol_on_a_finer_k-mesh": -0.99}, "r²SCAN+rVV10_effective_screening_length_A": -0.042}}, "polarised_upwards": {"outcome": "It stays polar, with 105% of the bulk's polarisation across its middle.", "between_the_outermost_cation_planes_A": 22.42, "barriers_at_the_bottom_and_top_eV": {"HSE06's edges on r²SCAN+rVV10's line-up": {"for_electrons": [1.04, 2.13], "for_holes": [3.25, 2.16]}, "r²SCAN+rVV10": {"for_electrons": [0.7, 1.79], "for_holes": [2.68, 1.59]}, "PBEsol": {"for_electrons": [0.53, 1.5], "for_holes": [2.36, 1.39]}, "LDA": {"for_electrons": [0.5, 1.45], "for_holes": [2.34, 1.39]}, "RPBE": {"for_electrons": [0.61, 1.62], "for_holes": [2.43, 1.42]}, "TASK": {"for_electrons": [0.95, 2.13], "for_holes": [3.07, 1.89]}, "PBEsol_on_a_finer_k-mesh": {"for_electrons": [0.51, 1.51], "for_holes": [2.38, 1.39]}}, "upward_field_in_the_film_MV_per_cm": {"r²SCAN+rVV10": 4.9, "PBEsol": 4.3, "LDA": 4.2, "RPBE": 4.5, "TASK": 5.3}, "r²SCAN+rVV10_in_the_middle": {"upward_polarisation_of_its_structure_at_no_field_uC_per_cm2": 111.3, "upward_displacement_field_uC_per_cm2": 113.7, "strain_across_the_film_percent": 0.6}, "r²SCAN+rVV10_cation_planes_from_the_bottom": {"height_A": [0.0, 2.47, 4.95, 7.45, 9.95, 12.44, 14.93, 17.43, 19.91, 22.42], "cations'_offset_above_their_layer's_anions_A": [0.63, 0.52, 0.53, 0.53, 0.53, 0.53, 0.53, 0.53, 0.52, 0.56], "that_offset_in_the_bulk_A": [0.5, 0.5, 0.5, 0.5, 0.5, 0.5, 0.5, 0.5, 0.5, 0.5], "states_at_the_Fermi_level_per_eV_and_cation": [0.057, 0.0074, 0.00077, 8.2e-05, 1.8e-05, 2.6e-05, 0.00019, 0.00098, 0.0069, 0.023], "cations'_mean_Bader_charge_e": [2.15, 2.23, 2.23, 2.23, 2.23, 2.23, 2.23, 2.23, 2.22, 1.75]}, "r²SCAN+rVV10_interfaces": {"bottom": {"outermost_cations_to_the_electrode's_first_plane_A": 2.46, "that_plane's_buckling_A": 0.09, "outermost_non-metals'_heights_beyond_those_cations_A": {"N": [0.2, 0.83, 0.85]}, "contacts_from_the_film_to_the_electrode": [{"pair": "N–Ti", "per_nm2": 25.3, "shortest_and_mean_A": [2.22, 2.3]}, {"pair": "Al–Ti", "per_nm2": 14.5, "shortest_and_mean_A": [2.63, 2.87]}, {"pair": "Sc–Ti", "per_nm2": 14.5, "shortest_and_mean_A": [2.69, 3.18]}], "Bader_charge_of_the_electrode's_nearer_half_e_per_nm2": 5.92, "outermost_non-metals'_mean_Bader_charges_e": {"N": -2.18}, "search": "Of 192 structures relaxed on PET-MAD, no other was distinct and low enough to try in DFT."}, "top": {"outermost_cations_to_the_electrode's_first_plane_A": 2.6, "that_plane's_buckling_A": 0.21, "outermost_non-metals'_heights_beyond_those_cations_A": {"N": [-0.58, -0.58, -0.51]}, "contacts_from_the_film_to_the_electrode": [{"pair": "Sc–Ti", "per_nm2": 25.3, "shortest_and_mean_A": [2.78, 3.68]}, {"pair": "Al–Ti", "per_nm2": 21.7, "shortest_and_mean_A": [3.0, 3.02]}], "Bader_charge_of_the_electrode's_nearer_half_e_per_nm2": 0.01, "outermost_non-metals'_mean_Bader_charges_e": {"N": -2.23}, "search": "PET-MAD relaxed 192 structures, and DFT tried 4. In J/m² over the chosen one they had 0.00, 0.58, 0.59, 0.72 in r²SCAN+rVV10, roughly, and 0.00, 0.15, 0.19, 0.21 on PET-MAD."}}, "r²SCAN+rVV10_structure": {"formula": "N42Sc10Al20Ti16", "cell_A": [[5.636, 0.0, 0.0], [-2.818, 4.905, 0.0], [0.19, 0.015, 34.945]], "atoms_x_y_z_A": "Ti 1.73 3.25 -4.90; Ti -1.08 3.27 -4.90; Ti 0.33 0.80 -4.89; Ti 3.14 0.79 -4.89; N 4.55 1.62 -3.69; N 3.15 4.10 -3.67; N 0.32 4.06 -3.65; N 1.75 1.62 -3.64; Ti 1.73 4.90 -2.49; Ti 3.16 2.50 -2.48; Ti 0.32 2.42 -2.48; Ti -1.07 4.89 -2.40; N 1.71 3.11 -0.85; N 4.54 1.78 -0.83; N -0.85 4.90 -0.20; Al 2.79 1.66 -0.01; Al -0.04 3.23 0.00; Sc 2.72 4.90 0.01; N 0.14 3.06 1.84; N 2.95 1.84 1.84; N 2.67 4.90 2.16; Sc -0.85 4.90 2.34; Al -0.94 1.69 2.53; Al 1.88 3.21 2.53; N -1.02 1.80 4.39; N 1.80 3.10 4.39; N -0.76 4.90 4.51; Sc 2.78 4.90 4.86; Al 0.02 3.23 5.00; Al 2.84 1.67 5.00; N 0.09 3.13 6.87; N 2.91 1.77 6.87; N 2.69 4.90 7.02; Sc -0.87 4.90 7.42; Al -0.94 1.67 7.47; Al 1.88 3.23 7.47; N -1.02 1.78 9.35; N 1.80 3.12 9.35; N -0.79 4.90 9.55; Sc 2.76 4.90 9.90; Al 0.02 3.22 9.97; Al 2.84 1.68 9.97; N 2.92 1.78 11.84; N 0.10 3.12 11.85; N 2.68 4.90 12.03; Sc -0.86 4.90 12.38; Al -0.94 1.68 12.47; Al 1.88 3.22 12.47; N -1.01 1.78 14.34; N 1.80 3.12 14.34; N -0.78 4.90 14.52; Sc 2.77 4.90 14.89; Al 0.02 3.22 14.95; Al 2.84 1.68 14.95; N 0.10 3.13 16.83; N 2.92 1.78 16.83; N 2.69 4.90 17.03; Sc -0.85 4.90 17.38; Al -0.94 1.69 17.45; Al 1.88 3.22 17.45; N -1.03 1.80 19.32; N 1.79 3.11 19.32; N 2.05 0.00 19.53; Sc 5.57 0.00 19.83; Al 0.03 3.22 19.96; Al 2.84 1.69 19.96; N 0.10 3.10 21.84; N 2.92 1.81 21.84; N 5.44 0.00 21.91; Sc 1.91 0.00 22.39; Al -0.94 1.65 22.44; Al 1.88 3.26 22.44; Ti 1.97 4.90 24.95; Ti 3.32 2.43 24.99; Ti 0.51 2.47 25.00; Ti -0.88 4.90 25.16; N 1.93 3.27 26.21; N 3.36 0.82 26.22; N 0.51 0.83 26.22; N -0.90 3.25 26.23; Ti 0.53 4.09 27.46; Ti -0.89 1.64 27.46; Ti 1.93 1.64 27.46; Ti -2.30 4.09 27.47; N 1.93 0.00 28.75; N 0.52 2.46 28.76; N 4.75 0.00 28.76; N 3.34 2.45 28.76"}}, "run_times": ["r²SCAN+rVV10 relaxation of the film's bulk crystal in VASP (12 atoms): 1,844 s on 32 vCPUs (AMD EPYC).", "r²SCAN+rVV10, PBEsol, LDA, RPBE, TASK band edges of the film's bulk crystal in VASP (12 atoms): 82 s on 32 vCPUs (Intel Xeon).", "HSE06 band edges of the film's bulk crystal in VASP (12 atoms): 927 s on 32 vCPUs (AMD EPYC).", "r²SCAN+rVV10 Berry phases and PBEsol optical permittivity of the film's bulk crystal in VASP (12 atoms): 672 s on 32 vCPUs (AMD EPYC).", "r²SCAN+rVV10 relaxation of an electrode's bulk crystal in VASP (8 atoms): 752 s on 16 vCPUs (AMD EPYC).", "search for an interface's structure with the learned potential PET-MAD, 2 runs (52 atoms): 140 to 218 s each on 32 vCPUs (Intel Xeon).", "first relaxation of a capacitor with the learned potential PET-MAD, 5 runs (64 to 88 atoms): 14 to 19 s each on 8 vCPUs (AMD EPYC, Intel Xeon).", "r²SCAN+rVV10 relaxation of a capacitor in VASP, with steps from PET-MAD, 5 runs (64 to 88 atoms): 1,019 to 1,940 s each on 32 vCPUs (AMD EPYC, Intel Xeon).", "r²SCAN+rVV10 single point of a capacitor in VASP, with Bader charges by critic2 (88 atoms): 827 s on 32 vCPUs (AMD EPYC).", "PBEsol, LDA, RPBE single points of a capacitor in VASP (88 atoms): 807 s on 32 vCPUs (AMD EPYC).", "PBEsol single point of a capacitor in VASP (88 atoms): 546 s on 32 vCPUs (Intel Xeon).", "r²SCAN+rVV10 single point of a capacitor with spin in VASP (88 atoms): 2,215 s on 32 vCPUs (AMD EPYC).", "TASK single point of a capacitor in VASP (88 atoms): 723 s on 32 vCPUs (Intel Xeon).", "r²SCAN+rVV10 band edges and Berry phase of a crystal that repeats the film's middle in VASP (12 atoms): 100 s on 32 vCPUs (AMD EPYC)."]}